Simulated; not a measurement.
{"formula": "MgTiCu4", "space_group": "P4/mmm", "property": "Bader charges", "method": {"name": "r²SCAN, with Bader's analysis of the density", "program": "our DFT code", "known_error": "In our tests on over 100 crystals, our DFT code's and VASP's mean charges of an element differed by 0.01 e in the median, and by about 0.3 e at most, in perchlorates, where our DFT code's match a calculation with all the electrons."}, "notes": ["Sites are numbered by element in the order of the structure's list, and are given only where an element's atoms differ by 0.05 e or more.", "A Bader charge is not an oxidation state: in a salt it's usually smaller, and in an alloy it also counts how the atoms share the space.", "Our own script averages the atoms' charges, and gives any maximum of the density on a bond between two like atoms of a non-metal or metalloid to those atoms.", "Electrons between the atoms, as in an electride, count as an atom's unless the density has a maximum there.", "The remaining notes are on the crystal's structure and ground state.", "r²SCAN can give a metal moments that are too large, or that the real one lacks, and can choose the wrong order."], "caution": "The crystal's structure or ground state is in some doubt; see the notes after the results.", "values": {"mean_charges_e": {"Mg": 1.56, "Ti": 1.35, "Cu": -0.73}, "charges_of_unlike_sites_e": {"Cu1": -0.66, "Cu2": -0.79}, "mean_basin_volumes_Å3": {"Mg": 5.7, "Ti": 10.3, "Cu": 16.3}}, "structure": {"cell": {"a": 3.091, "c": 8.484}, "sites": [["Mg", "1a", 0, 0, 0], ["Ti", "1d", 0.5, 0.5, 0.5], ["Cu", "2g", 0, 0, 0.3314], ["Cu", "2h", 0.5, 0.5, 0.1846]], "relaxed_in": "r²SCAN", "starting_structure": "a calculated one from the Alexandria database"}, "ground_state": {"method": "r²SCAN", "program": "our DFT code", "energy_above_hull_meV_per_atom": 72, "magnetic_order": "antiferromagnetic", "kind_of_order_is_decided_in_this_method": false}, "notes_on_the_results": {"notes": ["The remaining notes are on the crystal's structure and ground state.", "The magnetic order is undecided, since the lowest states are too close to rank with confidence."]}, "run_times": {"this_property": ["Our DFT code, r²SCAN single point with Bader charges (12 atoms, 484 k-points, spin-polarised): 32 s on 16 vCPUs (AMD EPYC)."]}}